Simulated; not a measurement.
{"formula": "SrPu2S4", "space_group": "Cmcm", "property": "refractive index and optical absorption", "method": {"name": "r²SCAN+rVV10 by independent particles, moved to HSE06's gap, without excitons, local fields, phonons or spin–orbit coupling", "program": "dft", "known_error": "In our test on PbTe, whose gap spin–orbit coupling nearly closes, this method falsely made it a solar cell of 28% efficiency."}, "notes": ["Spin–orbit coupling, which is left out, splits a partly filled f shell, and may change the gap and this spectrum markedly.", "The onsets share the error of HSE06's gap. We have no test on such magnets, and in our tests on four magnetic dioxides of actinides HSE06 missed the measured gap by 0.3 eV on average.", "The remaining notes are on the crystal's structure and ground state.", "A partly filled 5f shell has several states in r²SCAN, and a calculation can end in one that is up to 0.1 eV per atom above the lowest, with another gap and another ranking of the magnetic orders.", "r²SCAN puts the filled 5f levels of plutonium too high and the empty ones too low, so the real gap may be much wider than r²SCAN's.", "The ground state's band edges weren't searched for again with spin–orbit coupling, so its gap with that may be too wide. The ground state's two gaps alone don't show whether spin–orbit coupling has inverted the bands.", "With spin–orbit coupling a gap in r²SCAN+rVV10 is usually too narrow, unless the bands are inverted, so it needn't be nearer the real one than the gap without.", "r²SCAN+rVV10 can choose the wrong magnetic order, or give one to a crystal that really has none."], "caution": "Some of these results are doubtful; see the notes after them.", "structure": {"cell": {"a": 4.016, "b": 13.484, "c": 13.3}, "sites": [["Sr", "4c", 0, 0.116, 0.25], ["Pu", "8f", 0, 0.3682, 0.0682], ["S", "4a", 0, 0, 0], ["S", "4c", 0, 0.4602, 0.25], ["S", "8f", 0, 0.2675, 0.6159]], "relaxed_in": "r²SCAN+rVV10", "starting_structure": "a calculated one from the Alexandria database"}, "values": {"refractive_index_at_long_wavelengths": 2.54, "electronic_permittivity": 6.47, "refractive_index_at_589_nm": 2.34, "refractive_index_at_589_nm_by_polarisation": {"along a": 1.98, "along b": 2.61, "along c": 2.48}, "birefringence_at_long_wavelengths": 0.352, "birefringence_at_589_nm": 0.62, "abbe_number": null, "onset_of_direct_absorption_at_1_per_μm_eV": 1.75, "onset_above_band_gap_eV": 0.04, "onset_of_direct_absorption_at_10_per_μm_eV": 1.83, "direct_absorption_at_589_nm_per_μm": 9.9, "efficiency_of_an_ideal_solar_cell_0.5_μm_thick_by_direct_absorption_percent": 27.3}, "ground_state": {"method": "r²SCAN+rVV10", "program": "dft", "energy_above_hull_meV_per_atom": 49, "magnetic_order": "antiferromagnetic"}, "notes_on_the_results": {"notes": ["Spin–orbit coupling takes much of r²SCAN+rVV10's gap, so this spectrum, which lacks it, may be far from the real one.", "Every transition is moved up by 1.33 eV, which makes the least direct gap 1.74 eV, as in HSE06. The band gap in HSE06 is 1.71 eV, and without phonons nothing is absorbed between the two.", "The transition across r²SCAN+rVV10's least direct gap is weak: its Kane energy 2|p|²/m is 0.07 eV, as a mean over polarisations (0.00 along a, 0.16 along b and 0.04 along c). That is summed over the 2 transitions within about 0.03 eV of the lowest. The first transition at that point whose mean Kane energy is 1 eV or more lies 2.70 eV higher. But absorption is strong just above that gap, so the transition across the least direct gap doesn't describe the edge.", "The polarisations' onsets lie close together: their spread, from where one reaches 1 per μm to where all do, is 0.03 eV.", "Up to 9 eV, the mean ε₂, smoothed by 0.1 eV, has peaks of 5.4 at 1.9 eV, 4.7 at 4.3 eV and 6.4 at 6.5 eV.", "Light of 589 nm lies above the direct gap, so the index there is the real part of a complex one, which we haven't tested and which can change fast with the wavelength. The mean index doesn't rise from 656 nm to 486, where it is 3.49 and 2.25, so it has no Abbe number.", "Sunlight (AM1.5G) offers 22.1 mA/cm² above the band gap of 1.71 eV, of which a film 500 nm thick on a mirror, with no reflection at its front, absorbs 21.0. With only the radiative loss of a perfect absorber with that gap, a film's efficiency would be 27.3%. That is as uncertain as the absorption near the edge.", "The shift exceeds the gap that it corrects, so the strength of the absorption near the edge is uncertain. Where that absorption is strong, the index is uncertain too, even at long wavelengths. In a magnet one shift for all transitions is crude, and those within an ion's own shell, which colour many such crystals, are missing. With Pu, spin–orbit coupling could lower the edge by anything from almost nothing to about 1.2 eV, and no value from this spectrum is corrected for that. If p, d or f levels of Pu form a band edge, spin–orbit coupling mixes them, which can brighten a weak or forbidden transition, though not one that parity forbids. r²SCAN+rVV10 misplaces the f levels of Pu, so the transitions from or to them are unreliable.", "The remaining notes are on the crystal's structure and ground state.", "The ground state's moments on plutonium are the spins alone, without the orbital moments that spin–orbit coupling brings. The real moments on plutonium, and their order, may be quite different, or they may vanish.", "Against the structure on which the magnetic orders were first compared, the lowest one's relaxation strains the crystal by up to 1.6% and shifts atoms by up to 0.07 Å."]}, "run_times": {"this_property": ["HSE06 single point with band energies, 2 runs (28 atoms, 12 k-points, bands at 5 k-points, spin-polarised): 21 to 46 min each on 32 vCPUs (Intel Xeon).", "PBEsol+U single point, 2 runs (28 atoms, 4 k-points, spin-polarised): 73 to 92 s each on 4 vCPUs (Intel Xeon).", "PBEsol+U search for the lowest filling of the orbitals (28 atoms, 4 k-points, spin-polarised, light settings): 11 min on 4 vCPUs (Intel Xeon).", "r²SCAN+rVV10 single point with independent-particle optics (28 atoms, 120 k-points, 246 empty bands, k·p interpolation between the k-points, spin-polarised): 51 min on 32 vCPUs (Intel Xeon).", "r²SCAN+rVV10 single point with independent-particle optics (28 atoms, 120 k-points, 1 k-point for the optics, 151 empty bands, spin-polarised): 2.3 min on 16 vCPUs (AMD EPYC).", "Together these used 64 vCPU-hours."]}}